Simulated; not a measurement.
{"formula": "TlSrAlF6", "space_group": "Imma", "property": "effective masses", "method": {"name": "r²SCAN without spin–orbit coupling or phonons, as the bare bands' conductivity masses, averaged over each edge's carriers at 300 K", "program": "The DFT code and BoltzTraP2 26.3.1"}, "notes": ["A carrier's mass is the harmonic mean over directions.", "The distance to the next band is the least at one k-point, among the states within 0.1 eV of the edge.", "Spin–orbit coupling on its heavy atoms can change the masses markedly.", "Coordinates of k are in the reciprocal axes of the conventional cell.", "The remaining notes are on the crystal's structure and ground state.", "Without spin–orbit coupling, the gap in r²SCAN of a halide of Tl or Pb is typically about 10% too narrow.", "With spin–orbit coupling a gap in r²SCAN is usually too narrow, so it needn't be nearer the real one than the gap without."], "caution": "Some of these results are doubtful; see the notes after them.", "structure": {"cell": {"a": 7.208, "b": 8.038, "c": 9.798}, "sites": [["Tl", "4e", 0, 0.25, 0.594], ["Sr", "4a", 0, 0, 0], ["Al", "4c", 0.25, 0.25, 0.25], ["F", "4e", 0, 0.25, 0.2002], ["F", "4e", 0, 0.25, 0.8734], ["F", "16j", 0.2158, 0.0932, 0.3764]], "relaxed_in": "r²SCAN", "starting_structure": "a calculated one from the Alexandria database"}, "values": {"electron_mass_mₑ": 0.94, "electron_masses_by_direction_mₑ": {"along a": 0.62, "along c": 1.2, "along b": 1.3}, "electron_density_of_states_mass_mₑ": 1.7, "effective_density_of_conduction_states_at_300_K_per_cm3": 5.5e+19, "conduction_bottom_at": "zone-boundary point k = (0.5, 0, 0.5)", "distance_to_the_next_conduction_band_eV": 0.64, "hole_mass_mₑ": 4.1, "hole_masses_by_direction_mₑ": {"along c": 2.0, "along b": 8.5, "along a": 9.1}, "hole_density_of_states_mass_mₑ": 6.6, "effective_density_of_valence_states_at_300_K_per_cm3": 4.2e+20, "valence_top_at": "near k = (0, 0.18, 0)", "distance_to_the_next_valence_band_eV": 0.1}, "ground_state": {"method": "r²SCAN", "program": "dft", "energy_above_hull_meV_per_atom": 30, "magnetic_order": "none"}, "notes_on_the_results": {"notes": ["HSE06 puts the valence top at Γ, so the holes' masses may differ from these."], "on_the_method": {"known_error": "We have no test on bands as narrow as its holes', whose masses depend strongly on the functional, and whose real carriers often hop as small polarons."}}, "run_times": {"this_property": ["r²SCAN single point with band energies, 5 runs (18 atoms, 45 k-points): from 10 s (bands at 38 k-points) to 25 s (bands at 320 k-points) on 16 vCPUs, summing to 82 s.", "r²SCAN single point with band energies (18 atoms, 45 k-points, bands at 1 k-point): 12 s on 4 vCPUs (Intel Xeon).", "BoltzTraP2, band interpolation and Boltzmann transport (18 atoms, 4 bands, 494 irreducible k-points): 4 s on 4 vCPUs (AMD EPYC).", "Together these used 23 vCPU-minutes."]}}